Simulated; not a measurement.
{"formula": "Rb2NaAlO3", "space_group": "C2/m", "property": "effective masses", "method": {"name": "r²SCAN without spin–orbit coupling or phonons, as the bare bands' conductivity masses, averaged over each edge's carriers at 300 K", "program": "The DFT code and BoltzTraP2 26.3.1", "known_error": "We have no test on bands as narrow as its holes', whose masses depend strongly on the functional, and whose real carriers often hop as small polarons, while in our tests the electrons' masses of 12 semiconductors were 8% off HSE06's."}, "notes": ["A carrier's mass is the harmonic mean over directions.", "The distance to the next band is the least at one k-point, among the states within 0.1 eV of the edge.", "Coordinates of k are in the reciprocal axes of the conventional cell.", "The remaining notes are on the crystal's structure and ground state.", "The gap in r²SCAN is typically 20 to 30% too narrow, by our tests."], "structure": {"cell": {"a": 6.541, "b": 11.705, "c": 6.456, "beta": 102.48}, "sites": [["Rb", "4g", 0, 0.1937, 0], ["Rb", "4h", 0, 0.2761, 0.5], ["Na", "4i", 0.3817, 0, 0.1343], ["Al", "4i", 0.1661, 0, 0.652], ["O", "4i", 0.1187, 0, 0.3612], ["O", "8j", 0.2027, 0.3806, 0.2227]], "relaxed_in": "r²SCAN", "starting_structure": "a calculated one, made by putting other elements into a structure from the Materials Project or the Crystallography Open Database and relaxing it with the learned potential PET-OMat"}, "values": {"electron_mass_mₑ": 0.42, "electron_masses_by_direction_mₑ": {"at 19° from the normal to the bc plane": 0.4, "along b": 0.42, "at 19° from c": 0.43}, "electron_density_of_states_mass_mₑ": 0.41, "effective_density_of_conduction_states_at_300_K_per_cm3": 6.6e+18, "conduction_bottom_at": "Γ", "distance_to_the_next_conduction_band_eV": 2.22, "hole_mass_mₑ": 9.7, "hole_masses_by_direction_mₑ": {"at 18° from [101]": 4.6, "at 18° from [10−1]": 20, "along b": 24}, "hole_density_of_states_mass_mₑ": 15, "effective_density_of_valence_states_at_300_K_per_cm3": 1.4e+21, "valence_top_at": "near k = (0.39, 0.02, 0.04)", "distance_to_the_next_valence_band_eV": 0.09}, "ground_state": {"method": "r²SCAN", "program": "dft", "energy_above_hull_meV_per_atom": 31, "magnetic_order": "none"}, "run_times": {"this_property": ["r²SCAN single point with band energies, 5 runs (14 atoms, 36 k-points): from 5 s (bands at 136 k-points) to 26 s (bands at 320 k-points) on 16 vCPUs (Intel Xeon), summing to 67 s.", "r²SCAN single point with band energies, 2 runs (14 atoms, 36 k-points): 17 s (bands at 1 k-point) and 21 s (bands at 40 k-points) on 4 vCPUs (Intel Xeon).", "BoltzTraP2, band interpolation and Boltzmann transport (14 atoms, 5 bands, 501 irreducible k-points): 20 s on 4 vCPUs (AMD EPYC).", "Together these used 22 vCPU-minutes."]}}